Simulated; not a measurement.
{"formula": "BiRhS", "space_group": "P2_13", "property": "point defect", "of": {"defect": "S vacancy"}, "method": {"name": "DD-RSH-CAM supercell at one k-point, with the atoms held where r²SCAN left them after a search in PBEsol, and corrected for its size", "program": "VASP 6.6.1, with our DFT code for the band gap and the permittivities, and pydefect 0.10.1 for the correction", "known_error": "Seven anion vacancies' levels were 0.2 eV from measured ones on average."}, "notes": ["The remaining notes are on the crystal's structure and ground state.", "Without spin–orbit coupling, the gap in r²SCAN of a compound of Pb, Bi or Po can be far wider than the real one, as it is in PbTe and Bi₂Te₃.", "With spin–orbit coupling a gap in r²SCAN is usually too narrow, so it needn't be nearer the real one than the gap without."], "structure": {"cell": {"a": 6.183}, "sites": [["Bi", "4a", 0.3723, 0.3723, 0.3723], ["Rh", "4a", 0.0205, 0.0205, 0.0205], ["S", "4a", 0.6185, 0.6185, 0.6185]], "relaxed_in": "r²SCAN", "starting_structure": "a calculated one from the Materials Project"}, "values": {"host_band_gap_eV": 0.76, "stable_charges": [0], "transition_levels": []}, "ground_state": {"method": "r²SCAN", "program": "our DFT code", "energy_above_hull_meV_per_atom": 0, "magnetic_order": "none"}, "notes_on_the_results": {"notes": ["Charges from +2 to −2 were calculated, in a supercell of 48 atoms whose images lie 10.7 Å apart. There, at one mean-value k-point, away from Γ, VASP relaxed 13 defect structures with PBEsol, and then, with r²SCAN, the best at each charge that the defect held. A relaxation stops, often at its first step in the second functional, once it is predicted to gain under 4 meV more in the first or 8 meV in the second, and that gain is counted. One that runs out of steps may have up to 50 meV left. The size correction (after Kumagai and Oba) uses a static permittivity of 32.", "VASP then ran DD-RSH-CAM on one of the defect's structures and on the perfect cell, with the atoms held. Those are the states that were stable in r²SCAN or might become so, and the hybrid hasn't tested any other charge. The valence-band top is the perfect cell's highest level, moved by r²SCAN's step from its k-point to the true top, and the gap of 0.8 eV is DD-RSH-CAM's by our DFT code. These values leave out spin–orbit coupling, which narrows the ground state's gap by 0.14 eV. DD-RSH-CAM's share of exact exchange falls from 100% at short range to 4% at long range, which is the inverse of the crystal's electronic permittivity, and is half way between at 0.4 Å. Where a band edge is made of d levels whose shell isn't full, DD-RSH-CAM's gap can be far too wide: by 1 to 3 eV in the monoxides from MnO to NiO (Liu et al., 2020, J. Phys.: Condens. Matter 32, 015502). In our tests it is 0.7 eV too wide in TiO₂, whose shell is empty, and in LiCoO₂, whose cobalt has no moment, it is 6.5 eV where HSE06 gives 4.2.", "The defect is neutral at every Fermi level, with no level found in the gap. No positive state was found to be stable in the gap. No negative state was found to be stable in the gap.", "Counting from the valence-band top, the study from r²SCAN's energies, in HSE06's gap of 0.9 eV, has no level in the gap.", "At a charge of 0, its 3 nearest Rh (at first 2.47 Å away) move about 0.05 Å outwards, and its nearest Bi (at first 2.64 Å away) moves about 0.55 Å inwards."]}, "run_times": {"this_property": ["Our DFT code, r²SCAN DFPT permittivity and Born charges with their ground state (12 atoms, 5×5×5 k-mesh, further k-points of its own for the field's response): 20 s on 16 vCPUs (AMD EPYC).", "Our DFT code, RPA@r²SCAN dielectric matrix at one q-point with its ground state (12 atoms, 4 k-points, 986 empty bands, 150 eV screening cutoff): 17 s on 16 vCPUs (AMD EPYC).", "Our DFT code, DD-RSH-CAM single point, 2 runs (12 atoms, 54 k-points): 40 to 45 s each on 16 vCPUs (AMD EPYC).", "Our DFT code, DD-RSH-CAM's screened stand-in single point with band energies (12 atoms, 54 k-points, bands at 4 k-points): 80 s on 16 vCPUs (AMD EPYC).", "Our DFT code, HSE06 single point with band energies (12 atoms, 54 k-points, bands at 4 k-points): 71 s on 16 vCPUs (AMD EPYC).", "Our DFT code, HSE06 single point (12 atoms, 54 k-points): 29 s on 16 vCPUs (AMD EPYC).", "Our DFT code, r²SCAN single point with band energies (12 atoms, 5×5×5 k-mesh, bands at 4 k-points): 12 s on 4 vCPUs (AMD EPYC).", "Our DFT code, r²SCAN DFPT Γ-point phonons, permittivity and Born charges with their ground state (12 atoms, 5×5×5 k-mesh, further k-points of its own for the field's response): 50 s on 16 vCPUs (AMD EPYC).", "pydefect, finite-size charge corrections, 10 runs: 1 to 3 s each on 4 vCPUs (AMD EPYC), summing to 20 s.", "Its runs, timed or not, include those on the perfect crystal, and the semilocal search for the defect's structures."]}}